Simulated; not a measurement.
{"material": "AuGa₂ on SiGe(110)", "family": "metallic compounds on silicon and germanium", "design": {"semiconductor": "SiGe", "face": "(110)", "contact": "AuGa2"}, "name": "AuGa₂ on SiGe(110)", "semiconductor": "SiGe", "semiconductor_face": "(110)", "contact": "AuGa2", "contact_structure": "fluorite type", "contact_space_group": "Fm-3m", "spin": "none, so any magnetic order is left out", "terminating_element": null, "segregated_element": null, "method": "Periodic cells of alternating semiconductor and contact, each with two interfaces and its own orientation of the contact, which takes the strain. The learned potential PET-MAD chose each cell's endings and arrangement. Our DFT code then relaxed all but the semiconductor's middle in r²SCAN (PAW, 480 eV). A barrier joins r²SCAN's Fermi level to the bulk's HSE06 band edges through the electrostatic potential in that middle, with spin–orbit coupling in the valence edge. It and the interface energy are means of the cell's two interfaces. The interface energy is against the bulk semiconductor and the strained contact, whose strain energy is the learned potential's, at the chemical potentials given, which are in the middle of any range that is left free, and against the pure element for any added atoms. That with no reservoir has each cell at the potentials that favour it least, of those that the two crystals allow. A relaxation has settled once its forces are under 0.12 eV/Å and the next step promises under 0.03 eV, or once they are under 0.35 eV/Å and two steps have gained under 0.03 eV.", "check_against_measurements": {"summary": "This method failed its comparison with measurements on such contacts. Against published barriers of 12 compound contacts on Si and Ge, half of them sputtered nitrides and most with one reading, it was 0.30 eV off (root mean square). The difference between two contacts was 0.36 eV off, which is worse than the 0.26 eV of predicting none, and had the right sign in only 7 of 18 pairs that differ by 0.2 eV or more. Three of the nitrides, including the worst miss, had an amorphous layer at the interface, which the calculation lacks, but it fails without them too. SiGe and interface energies are unchecked. So these values are this method's, and aren't known to be a real contact's.", "properties": {}}, "notes": ["every interface is clean and at 0 K; the search lets the outer 3 to 4 Å of each crystal mix, which for a reactive metal can take up most or all of the contact, as that may be only 11 Å thick", "the search is short and can miss the lowest arrangement, and the barriers have no image lowering or band bending", "the k-mesh is shifted to leave out the zone's centre, so states at a band's very edge aren't sampled; a negative barrier means that the Fermi level lies in the band, and its size is rough", "VASP supplied the band edges' small steps from the k-mesh to the true extrema, and the spin–orbit shift", "SiGe is an ordered crystal, which stands for the alloy with equal parts"], "electron_barrier_eV": 0.8, "hole_barrier_eV": 0.23, "hse06_band_gap_eV": 1.03, "interface_energy_J_per_m2": 0.79, "interface_energy_with_no_reservoir_J_per_m2": 0.84, "values_are": "means over the cells", "cells_without_a_result": 0, "barrier_standard_error_eV": 0.08, "barrier_standard_error_is": "from the 0.14 eV by which such a contact's cells usually scatter", "chemical_potentials_against_the_elements_eV": {"Si": 0.01, "Ge": 0.01, "Au": -0.34, "Ga": -0.17}, "cells": [{"contact_face": "(110)", "contact_strains_percent": [5.0, 5.0], "area_angstrom2": 87.0, "formula": "Au21Ga42Ge52Si52", "electron_barrier_eV": 0.79, "hole_barrier_eV": 0.25, "interface_energy_J_per_m2": 0.68, "k_mesh": [4, 2, 1], "largest_force_eV_per_angstrom": 0.041, "relaxation_settled": true, "thickest_mixed_layer_angstrom": 0.0, "contact_atoms": 63, "contact_atoms_over_3.6_angstrom_from_the_semiconductors": 45, "structure_from_the_learned_potential": {"lattice_angstrom": [[7.841, 0.0, 0.0], [0.0, 11.089, 0.0], [-2.634, 3.668, 39.867]], "species": ["Ga", "Ga", "Ga", "Au", "Au", "Ga", "Ga", "Au", "Ga", "Ga", "Ga", "Au", "Au", "Ga", "Ga", "Ga", "Ga", "Au", "Si", "Ge", "Si", "Si", "Ge", "Si", "Ge", "Ge", "Ge", "Si", "Ge", "Si", "Ge", "Ge", "Si", "Si", "Si", "Si", "Ge", "Ge", "Si", "Si", "Ge", "Ge", "Si", "Si", "Si", "Si", "Ge", "Ge", "Ge", "Ge", "Si", "Si", "Si", "Si", "Ge", "Ge", "Ge", "Ge", "Si", "Si", "Si", "Si", "Ge", "Ge", "Ge", "Ge", "Si", "Si", "Si", "Si", "Ge", "Ge", "Ge", "Ge", "Si", "Si", "Si", "Si", "Ge", "Ge", "Ge", "Ge", "Si", "Si", "Si", "Si", "Ge", "Ge", "Ge", "Ge", "Si", "Si", "Si", "Si", "Ge", "Ge", "Ge", "Ge", "Ge", "Ge", "Si", "Si", "Ge", "Ge", "Si", "Si", "Si", "Si", "Ge", "Ge", "Si", "Ge", "Si", "Ge", "Ge", "Ge", "Si", "Ge", "Si", "Ge", "Si", "Si", "Au", "Ga", "Ga", "Ga", "Ga", "Au", "Au", "Ga", "Ga", "Ga", "Au", "Ga", "Ga", "Au", "Au", "Ga", "Ga", "Ga", "Ga", "Ga", "Ga", "Au", "Au", "Au", "Ga", "Ga", "Ga", "Ga", "Ga", "Ga", "Au", "Au", "Au", "Ga", "Ga", "Ga", "Ga", "Ga", "Ga", "Au", "Au", "Au", "Ga", "Ga", "Ga"], "cartesian_positions_angstrom": [[2.049, 7.113, -16.144], [7.646, 5.618, -16.097], [2.428, 1.746, -15.92], [2.372, 4.464, -15.905], [7.353, 8.272, -15.881], [7.395, 10.99, -15.861], [4.871, 3.498, -15.867], [4.891, 0.76, -15.789], [4.808, 9.11, -15.813], [0.783, 3.438, -14.213], [1.099, 9.398, -14.201], [6.38, 4.668, -14.07], [3.222, 7.921, -14.024], [5.92, 7.212, -13.916], [3.785, 5.415, -13.894], [6.345, 1.758, -13.899], [3.492, 10.892, -13.843], [1.069, 0.881, -13.678], [1.782, 2.583, -11.87], [3.759, 4.026, -11.831], [6.027, 8.42, -11.818], [2.144, 8.358, -11.779], [0.176, 9.8, -11.788], [5.783, 2.702, -11.745], [7.716, 4.125, -11.724], [4.064, 9.808, -11.684], [5.87, 6.946, -9.893], [3.919, 5.484, -9.893], [1.996, 6.908, -9.866], [7.84, 5.587, -9.851], [1.953, 1.395, -9.774], [5.89, 1.372, -9.755], [0.025, 11.096, -9.782], [3.927, 11.129, -9.722], [1.962, 8.287, -7.874], [5.86, 8.283, -7.876], [0.013, 4.197, -7.866], [3.947, 4.176, -7.865], [1.97, 2.808, -7.845], [5.908, 2.79, -7.832], [7.833, 9.663, -7.854], [3.911, 9.688, -7.818], [0.002, -0.014, -5.896], [0.002, 5.552, -5.883], [3.92, 0.004, -5.874], [3.924, 5.543, -5.888], [5.882, 6.931, -5.887], [5.891, 1.386, -5.881], [1.965, 6.93, -5.888], [1.959, 1.393, -5.893], [1.96, 2.772, -3.921], [1.96, 8.317, -3.921], [5.881, 2.772, -3.921], [5.881, 8.317, -3.921], [0.0, 9.703, -3.921], [0.0, 4.158, -3.921], [3.921, 9.703, -3.921], [3.921, 4.158, -3.921], [3.921, 5.545, -1.96], [3.921, 0.0, -1.96], [0.0, 5.545, -1.96], [0.0, 0.0, -1.96], [1.96, 1.386, -1.96], [1.96, 6.931, -1.96], [5.881, 1.386, -1.96], [5.881, 6.931, -1.96], [5.881, 8.317, 0.0], [5.881, 2.772, 0.0], [1.96, 8.317, 0.0], [1.96, 2.772, 0.0], [3.921, 4.158, 0.0], [3.921, 9.703, 0.0], [0.0, 4.158, 0.0], [0.0, 9.703, 0.0], [0.0, 0.0, 1.96], [0.0, 5.545, 1.96], [3.921, 0.0, 1.96], [3.921, 5.545, 1.96], [5.881, 6.931, 1.96], [5.881, 1.386, 1.96], [1.96, 6.931, 1.96], [1.96, 1.386, 1.96], [1.96, 2.772, 3.921], [1.96, 8.317, 3.921], [5.881, 2.772, 3.921], [5.881, 8.317, 3.921], [0.0, 9.703, 3.921], [0.0, 4.158, 3.921], [3.921, 9.703, 3.921], [3.921, 4.158, 3.921], [3.919, 5.541, 5.89], [3.915, 0.001, 5.875], [-0.003, 5.55, 5.884], [-0.003, -0.015, 5.896], [1.954, 1.391, 5.893], [1.96, 6.927, 5.887], [5.886, 1.385, 5.881], [5.876, 6.928, 5.886], [3.901, 9.682, 7.817], [7.823, 9.656, 7.851], [5.899, 2.787, 7.833], [1.96, 2.806, 7.845], [3.937, 4.172, 7.869], [0.003, 4.194, 7.867], [5.85, 8.276, 7.876], [1.952, 8.28, 7.876], [3.912, 11.123, 9.719], [0.009, 11.085, 9.779], [5.876, 1.364, 9.753], [1.936, 1.385, 9.77], [7.826, 5.578, 9.856], [1.981, 6.9, 9.867], [3.904, 5.478, 9.899], [5.857, 6.94, 9.894], [4.048, 9.799, 11.681], [7.697, 4.11, 11.726], [5.763, 2.687, 11.745], [0.161, 9.797, 11.792], [2.129, 8.35, 11.78], [3.739, 4.009, 11.831], [6.011, 8.413, 11.818], [1.763, 2.567, 11.868], [1.046, 0.846, 13.664], [3.476, 10.869, 13.847], [6.327, 1.726, 13.894], [5.91, 7.187, 13.906], [3.78, 5.385, 13.902], [3.215, 7.895, 14.02], [6.382, 4.648, 14.069], [1.091, 9.365, 14.203], [0.774, 3.399, 14.224], [4.804, 9.084, 15.803], [4.876, 0.734, 15.794], [4.878, 3.473, 15.871], [7.376, 10.959, 15.86], [7.345, 8.234, 15.873], [2.372, 4.42, 15.916], [2.408, 1.708, 15.915], [7.639, 5.577, 16.106], [2.043, 7.065, 16.132], [0.99, 9.176, 17.915], [3.694, 5.425, 17.97], [6.237, 1.754, 17.88], [3.525, 8.177, 17.957], [6.196, 4.453, 17.963], [0.938, 0.779, 17.884], [3.482, 10.856, 17.874], [6.021, 7.207, 17.935], [0.889, 3.477, 17.951], [4.968, 9.185, 19.937], [7.587, 5.458, 19.966], [2.336, 1.77, 19.903], [7.464, 8.165, 19.923], [2.265, 4.466, 19.985], [4.84, 0.78, 19.897], [7.355, 10.872, 19.896], [2.124, 7.148, 19.941], [4.773, 3.476, 19.964], [1.068, 9.136, 21.908], [3.634, 5.454, 22.002], [6.201, 1.779, 21.932], [3.562, 8.158, 21.922], [6.176, 4.474, 21.984], [0.9, 0.787, 21.893], [3.408, 10.919, 21.917], [6.092, 7.169, 21.938], [0.875, 3.461, 21.991]]}, "structure_relaxed_in_r2scan": {"lattice_angstrom": [[7.841, 0.0, 0.0], [0.0, 11.089, 0.0], [-2.619, 3.658, 39.924]], "species": ["Ga", "Ga", "Ga", "Au", "Au", "Ga", "Ga", "Au", "Ga", "Ga", "Ga", "Au", "Au", "Ga", "Ga", "Ga", "Ga", "Au", "Si", "Ge", "Si", "Si", "Ge", "Si", "Ge", "Ge", "Ge", "Si", "Ge", "Si", "Ge", "Ge", "Si", "Si", "Si", "Si", "Ge", "Ge", "Si", "Si", "Ge", "Ge", "Si", "Si", "Si", "Si", "Ge", "Ge", "Ge", "Ge", "Si", "Si", "Si", "Si", "Ge", "Ge", "Ge", "Ge", "Si", "Si", "Si", "Si", "Ge", "Ge", "Ge", "Ge", "Si", "Si", "Si", "Si", "Ge", "Ge", "Ge", "Ge", "Si", "Si", "Si", "Si", "Ge", "Ge", "Ge", "Ge", "Si", "Si", "Si", "Si", "Ge", "Ge", "Ge", "Ge", "Si", "Si", "Si", "Si", "Ge", "Ge", "Ge", "Ge", "Ge", "Ge", "Si", "Si", "Ge", "Ge", "Si", "Si", "Si", "Si", "Ge", "Ge", "Si", "Ge", "Si", "Ge", "Ge", "Ge", "Si", "Ge", "Si", "Ge", "Si", "Si", "Au", "Ga", "Ga", "Ga", "Ga", "Au", "Au", "Ga", "Ga", "Ga", "Au", "Ga", "Ga", "Au", "Au", "Ga", "Ga", "Ga", "Ga", "Ga", "Ga", "Au", "Au", "Au", "Ga", "Ga", "Ga", "Ga", "Ga", "Ga", "Au", "Au", "Au", "Ga", "Ga", "Ga", "Ga", "Ga", "Ga", "Au", "Au", "Au", "Ga", "Ga", "Ga"], "cartesian_positions_angstrom": [[2.07, 7.116, -16.177], [7.583, 5.669, -16.115], [2.446, 1.753, -15.926], [2.382, 4.471, -15.916], [7.322, 8.303, -15.902], [7.416, 11.027, -15.831], [4.921, 3.507, -15.864], [4.896, 0.749, -15.805], [4.739, 9.094, -15.792], [0.781, 3.444, -14.231], [1.069, 9.456, -14.2], [6.411, 4.693, -14.043], [3.132, 7.906, -13.988], [5.848, 7.226, -13.912], [3.802, 5.409, -13.877], [6.346, 1.756, -13.891], [3.498, 10.911, -13.829], [1.108, 0.93, -13.698], [1.774, 2.58, -11.832], [3.756, 4.012, -11.827], [6.021, 8.423, -11.814], [2.15, 8.346, -11.736], [0.183, 9.771, -11.757], [5.781, 2.677, -11.725], [7.712, 4.116, -11.709], [4.063, 9.821, -11.68], [5.864, 6.947, -9.893], [3.926, 5.471, -9.887], [2.001, 6.889, -9.843], [7.836, 5.59, -9.841], [1.943, 1.386, -9.755], [5.893, 1.36, -9.742], [0.024, 11.084, -9.769], [3.923, 11.129, -9.711], [1.966, 8.286, -7.866], [5.86, 8.285, -7.876], [0.008, 4.194, -7.863], [3.949, 4.168, -7.861], [1.969, 2.812, -7.839], [5.91, 2.785, -7.826], [7.834, 9.656, -7.85], [3.91, 9.685, -7.813], [0.004, -0.015, -5.895], [0.002, 5.552, -5.883], [3.92, 0.003, -5.874], [3.928, 5.541, -5.888], [5.88, 6.932, -5.887], [5.891, 1.383, -5.878], [1.966, 6.925, -5.884], [1.958, 1.392, -5.891], [1.96, 2.772, -3.921], [1.96, 8.317, -3.921], [5.881, 2.772, -3.921], [5.881, 8.317, -3.921], [0.0, 9.703, -3.921], [0.0, 4.158, -3.921], [3.921, 9.703, -3.921], [3.921, 4.158, -3.921], [3.921, 5.545, -1.96], [3.921, 0.0, -1.96], [0.0, 5.545, -1.96], [0.0, 0.0, -1.96], [1.96, 1.386, -1.96], [1.96, 6.931, -1.96], [5.881, 1.386, -1.96], [5.881, 6.931, -1.96], [5.881, 8.317, 0.0], [5.881, 2.772, 0.0], [1.96, 8.317, 0.0], [1.96, 2.772, 0.0], [3.921, 4.158, 0.0], [3.921, 9.703, 0.0], [0.0, 4.158, 0.0], [0.0, 9.703, 0.0], [0.0, 0.0, 1.96], [0.0, 5.545, 1.96], [3.921, 0.0, 1.96], [3.921, 5.545, 1.96], [5.881, 6.931, 1.96], [5.881, 1.386, 1.96], [1.96, 6.931, 1.96], [1.96, 1.386, 1.96], [1.96, 2.772, 3.921], [1.96, 8.317, 3.921], [5.881, 2.772, 3.921], [5.881, 8.317, 3.921], [0.0, 9.703, 3.921], [0.0, 4.158, 3.921], [3.921, 9.703, 3.921], [3.921, 4.158, 3.921], [3.922, 5.54, 5.888], [3.915, 0.003, 5.873], [-0.004, 5.552, 5.881], [-0.002, -0.017, 5.894], [1.952, 1.391, 5.89], [1.961, 6.925, 5.884], [5.886, 1.383, 5.879], [5.873, 6.931, 5.885], [3.9, 9.684, 7.812], [7.824, 9.651, 7.845], [5.901, 2.785, 7.826], [1.96, 2.811, 7.838], [3.939, 4.168, 7.864], [-0.001, 4.194, 7.861], [5.849, 8.282, 7.872], [1.957, 8.283, 7.867], [3.914, 11.13, 9.708], [0.013, 11.079, 9.762], [5.885, 1.359, 9.74], [1.93, 1.383, 9.751], [7.821, 5.587, 9.84], [1.986, 6.888, 9.847], [3.91, 5.468, 9.893], [5.85, 6.945, 9.889], [4.05, 9.813, 11.667], [7.691, 4.108, 11.706], [5.758, 2.667, 11.732], [0.17, 9.789, 11.761], [2.131, 8.352, 11.734], [3.734, 4.0, 11.83], [6.011, 8.424, 11.807], [1.749, 2.572, 11.833], [1.076, 0.863, 13.667], [3.483, 10.865, 13.832], [6.337, 1.702, 13.876], [5.853, 7.199, 13.887], [3.817, 5.386, 13.882], [3.152, 7.886, 13.974], [6.442, 4.674, 14.029], [1.07, 9.398, 14.197], [0.778, 3.372, 14.248], [4.748, 9.077, 15.785], [4.879, 0.731, 15.801], [4.938, 3.492, 15.849], [7.387, 10.974, 15.83], [7.319, 8.253, 15.875], [2.393, 4.421, 15.916], [2.424, 1.707, 15.893], [7.591, 5.617, 16.135], [2.077, 7.052, 16.134], [0.97, 9.195, 17.911], [3.704, 5.447, 17.96], [6.232, 1.752, 17.869], [3.511, 8.201, 18.001], [6.2, 4.449, 18.02], [0.933, 0.794, 17.89], [3.496, 10.878, 17.875], [5.999, 7.199, 17.913], [0.904, 3.492, 17.94], [4.975, 9.203, 19.964], [7.615, 5.462, 19.99], [2.335, 1.777, 19.902], [7.461, 8.168, 19.936], [2.291, 4.452, 20.0], [4.834, 0.791, 19.921], [7.343, 10.869, 19.906], [2.112, 7.132, 19.948], [4.781, 3.464, 20.002], [1.089, 9.142, 21.97], [3.633, 5.434, 22.048], [6.196, 1.77, 21.98], [3.577, 8.132, 21.914], [6.198, 4.47, 22.009], [0.908, 0.791, 21.882], [3.406, 10.901, 21.955], [6.119, 7.162, 21.984], [0.898, 3.472, 22.036]]}}, {"contact_face": "(100)", "contact_strains_percent": [1.6, -4.2], "area_angstrom2": 108.7, "formula": "Au24Ga56Ge65Si65", "electron_barrier_eV": 0.81, "hole_barrier_eV": 0.22, "interface_energy_J_per_m2": 0.91, "k_mesh": [4, 2, 1], "largest_force_eV_per_angstrom": 0.049, "relaxation_settled": true, "thickest_mixed_layer_angstrom": 0.0, "contact_atoms": 80, "contact_atoms_over_3.6_angstrom_from_the_semiconductors": 58, "structure_from_the_learned_potential": {"lattice_angstrom": [[-7.841, 5.545, 0.0], [-3.921, -11.089, 0.0], [-0.838, 4.026, 40.031]], "species": ["Ga", "Ga", "Ga", "Ga", "Ga", "Ga", "Ga", "Ga", "Ga", "Ga", "Ga", "Ga", "Ga", "Au", "Au", "Au", "Ga", "Au", "Au", "Au", "Ga", "Ga", "Ga", "Ga", "Ga", "Ga", "Ga", "Ga", "Si", "Ge", "Si", "Si", "Ge", "Ge", "Si", "Ge", "Si", "Ge", "Ge", "Si", "Ge", "Ge", "Ge", "Si", "Si", "Si", "Ge", "Si", "Si", "Si", "Si", "Si", "Si", "Ge", "Ge", "Ge", "Ge", "Ge", "Si", "Si", "Si", "Si", "Si", "Ge", "Ge", "Ge", "Ge", "Ge", "Si", "Si", "Si", "Si", "Si", "Ge", "Ge", "Ge", "Ge", "Ge", "Si", "Si", "Si", "Si", "Si", "Ge", "Ge", "Ge", "Ge", "Ge", "Si", "Si", "Si", "Si", "Si", "Ge", "Ge", "Ge", "Ge", "Ge", "Si", "Si", "Si", "Si", "Si", "Ge", "Ge", "Ge", "Ge", "Ge", "Si", "Si", "Si", "Si", "Si", "Ge", "Ge", "Ge", "Ge", "Ge", "Si", "Si", "Si", "Si", "Si", "Ge", "Ge", "Ge", "Ge", "Ge", "Ge", "Si", "Ge", "Ge", "Ge", "Ge", "Si", "Si", "Si", "Si", "Si", "Ge", "Si", "Ge", "Si", "Si", "Ge", "Si", "Ge", "Ge", "Ge", "Si", "Ge", "Ge", "Si", "Si", "Ge", "Ge", "Si", "Si", "Ga", "Ga", "Ga", "Ga", "Ga", "Ga", "Ga", "Ga", "Ga", "Ga", "Au", "Au", "Au", "Au", "Au", "Au", "Ga", "Ga", "Ga", "Ga", "Ga", "Ga", "Ga", "Ga", "Ga", "Ga", "Ga", "Ga", "Au", "Au", "Au", "Au", "Au", "Au", "Ga", "Ga", "Ga", "Ga", "Ga", "Ga", "Ga", "Ga", "Ga", "Ga", "Ga", "Ga", "Au", "Au", "Au", "Au", "Au", "Au"], "cartesian_positions_angstrom": [[-9.168, -0.442, -17.08], [-7.208, -4.051, -17.077], [-3.964, -5.251, -17.06], [-4.841, 1.209, -16.494], [-2.386, -3.207, -16.747], [-2.174, 0.219, -16.489], [-7.827, -6.961, -16.9], [-7.099, 5.011, -16.926], [-5.124, -7.851, -16.925], [-9.939, -3.38, -17.148], [-5.779, -1.439, -16.46], [-10.57, -1.662, -14.887], [-7.758, 1.796, -15.855], [-5.813, 3.368, -15.392], [-5.986, -5.776, -15.498], [-8.078, -2.212, -15.468], [-4.115, -2.734, -14.772], [-3.947, -9.534, -15.407], [-3.817, -0.18, -14.379], [-1.882, -3.905, -14.1], [-8.113, -6.092, -13.997], [-6.519, -3.718, -13.984], [-5.82, 1.324, -13.716], [-9.409, -3.863, -13.737], [-10.965, -5.964, -13.984], [-7.841, -0.2, -13.828], [-4.059, -5.39, -13.779], [-1.893, 1.311, -13.743], [-1.942, -2.797, -11.943], [-3.906, -1.346, -11.989], [-5.852, -8.354, -11.772], [-5.921, -2.741, -11.82], [-3.961, -6.867, -11.747], [-7.799, 4.127, -11.826], [-9.795, -2.67, -11.701], [-7.842, -7.031, -11.745], [-5.872, 2.676, -11.718], [-7.837, -1.312, -11.642], [-1.96, -4.107, -9.881], [-3.915, -0.041, -9.911], [-9.8, -4.158, -9.812], [-1.947, 1.345, -9.82], [-5.878, -4.139, -9.848], [-7.822, 5.519, -9.849], [-3.919, -5.512, -9.786], [-7.83, -5.545, -9.848], [-5.855, 1.357, -9.748], [-7.846, 0.053, -9.732], [-1.955, -2.77, -7.878], [-5.876, -8.331, -7.865], [-9.807, -2.785, -7.836], [-5.886, -2.759, -7.871], [-5.85, 2.773, -7.824], [-3.909, -1.387, -7.902], [-3.919, -6.931, -7.84], [-7.82, -6.915, -7.86], [-7.821, 4.148, -7.866], [-7.855, -1.385, -7.819], [-3.913, -0.016, -5.908], [-7.831, -5.54, -5.887], [-0.004, -0.01, -5.895], [-3.915, -5.541, -5.881], [-7.837, 0.004, -5.868], [-5.872, -4.148, -5.896], [-5.865, 1.382, -5.871], [-1.954, -4.15, -5.897], [-1.958, 1.387, -5.889], [-9.804, -4.168, -5.876], [-5.881, -8.317, -3.921], [-5.881, -2.772, -3.921], [-9.802, -2.772, -3.921], [-1.96, -2.772, -3.921], [-5.881, 2.772, -3.921], [-3.921, -1.386, -3.921], [-7.841, -6.931, -3.921], [-7.841, 4.158, -3.921], [-3.921, -6.931, -3.921], [-7.841, -1.386, -3.921], [-3.921, -5.545, -1.96], [-3.921, 0.0, -1.96], [-7.841, 0.0, -1.96], [-11.762, -5.545, -1.96], [-7.841, -5.545, -1.96], [-1.96, 1.386, -1.96], [-5.881, -4.158, -1.96], [-9.802, -4.158, -1.96], [-1.96, -4.158, -1.96], [-5.881, 1.386, -1.96], [-1.96, -2.772, 0.0], [-5.881, -8.317, 0.0], [-5.881, 2.772, 0.0], [-9.802, -2.772, 0.0], [-5.881, -2.772, 0.0], [-3.921, -6.931, 0.0], [-3.921, -1.386, 0.0], [-7.841, -1.386, 0.0], [-7.841, 4.158, 0.0], [-7.841, -6.931, 0.0], [-11.762, -5.545, 1.96], [-3.921, -5.545, 1.96], [-7.841, -5.545, 1.96], [-7.841, 0.0, 1.96], [-3.921, 0.0, 1.96], [-1.96, -4.158, 1.96], [-1.96, 1.386, 1.96], [-5.881, 1.386, 1.96], [-9.802, -4.158, 1.96], [-5.881, -4.158, 1.96], [-9.802, -2.772, 3.921], [-1.96, -2.772, 3.921], [-5.881, -2.772, 3.921], [-5.881, 2.772, 3.921], [-5.881, -8.317, 3.921], [-7.841, 4.158, 3.921], [-3.921, -6.931, 3.921], [-7.841, -6.931, 3.921], [-7.841, -1.386, 3.921], [-3.921, -1.386, 3.921], [-7.839, 0.004, 5.891], [0.0, 0.004, 5.864], [-3.923, -0.015, 5.891], [-7.853, -5.544, 5.892], [-3.924, -5.547, 5.89], [-9.802, -4.145, 5.89], [-1.965, -4.155, 5.895], [-5.889, -4.16, 5.895], [-5.872, 1.386, 5.895], [-1.964, 1.383, 5.866], [-7.838, 4.136, 7.794], [-5.891, -8.299, 7.803], [-3.95, -1.406, 7.858], [-3.916, -6.918, 7.869], [-7.832, -1.361, 7.875], [-7.848, -6.922, 7.867], [-9.784, -2.758, 7.862], [-1.973, -2.787, 7.878], [-5.904, -2.797, 7.882], [-5.88, 2.763, 7.873], [-7.829, 5.599, 9.667], [-1.99, 1.331, 9.678], [-3.978, 0.002, 9.809], [-9.76, -4.164, 9.813], [-3.942, -5.55, 9.864], [-7.828, 0.005, 9.871], [-1.958, -4.167, 9.871], [-7.833, -5.593, 9.884], [-5.907, -4.172, 9.876], [-5.907, 1.431, 9.891], [-7.865, 4.335, 11.65], [-5.888, -8.506, 11.679], [-3.947, -7.061, 11.73], [-3.986, -1.41, 11.734], [-9.753, -2.754, 11.756], [-1.956, -2.655, 11.751], [-7.817, -1.35, 11.861], [-7.79, -7.038, 11.836], [-5.909, -2.829, 11.882], [-5.969, 2.877, 11.856], [-11.528, -5.32, 13.7], [-2.213, 1.149, 13.652], [-8.019, -0.097, 14.032], [-1.653, -3.384, 14.047], [-5.738, -4.047, 14.014], [-4.233, -6.277, 14.063], [-3.99, -0.626, 14.092], [-6.773, 2.213, 14.054], [-9.745, -3.538, 14.044], [-6.927, -6.406, 14.084], [-9.946, -1.195, 15.409], [-3.786, -2.976, 15.417], [-5.802, 0.402, 15.568], [-7.956, -4.573, 15.528], [-5.958, -8.292, 15.581], [-7.858, 4.052, 15.545], [-3.91, 1.6, 16.951], [-4.937, -10.432, 16.858], [-9.902, -5.774, 16.849], [-5.825, -3.875, 16.886], [-1.992, -2.076, 17.068], [-7.932, -0.326, 16.924], [-3.91, -7.707, 16.994], [-8.983, -2.931, 17.158], [-2.947, -4.865, 17.051], [-7.095, -6.522, 17.068], [-4.794, -1.276, 17.18], [-6.76, 2.312, 17.095], [-6.895, -2.132, 18.539], [-4.99, -5.836, 18.466], [-10.889, -4.056, 18.593], [-8.919, -7.602, 18.56], [-2.882, -0.161, 18.63], [-8.786, 1.596, 18.586], [-4.976, -1.066, 20.045], [-2.964, -4.978, 19.921], [-8.826, -3.182, 20.054], [-6.913, -6.766, 20.054], [-4.914, -10.42, 20.274], [-6.918, 2.628, 20.183], [-4.088, -7.702, 20.117], [-9.878, -5.823, 20.255], [-3.965, 1.658, 20.172], [-1.863, -2.042, 20.171], [-7.814, -0.279, 20.099], [-6.024, -4.046, 20.085], [-7.853, -5.03, 21.749], [-6.016, -8.55, 21.787], [-7.763, 4.481, 22.004], [-5.903, 0.812, 21.719], [-4.0, -3.098, 21.337], [-9.845, -1.315, 21.482]]}, "structure_relaxed_in_r2scan": {"lattice_angstrom": [[-7.841, 5.545, 0.0], [-3.921, -11.089, 0.0], [-0.946, 4.074, 39.938]], "species": ["Ga", "Ga", "Ga", "Ga", "Ga", "Ga", "Ga", "Ga", "Ga", "Ga", "Ga", "Ga", "Ga", "Au", "Au", "Au", "Ga", "Au", "Au", "Au", "Ga", "Ga", "Ga", "Ga", "Ga", "Ga", "Ga", "Ga", "Si", "Ge", "Si", "Si", "Ge", "Ge", "Si", "Ge", "Si", "Ge", "Ge", "Si", "Ge", "Ge", "Ge", "Si", "Si", "Si", "Ge", "Si", "Si", "Si", "Si", "Si", "Si", "Ge", "Ge", "Ge", "Ge", "Ge", "Si", "Si", "Si", "Si", "Si", "Ge", "Ge", "Ge", "Ge", "Ge", "Si", "Si", "Si", "Si", "Si", "Ge", "Ge", "Ge", "Ge", "Ge", "Si", "Si", "Si", "Si", "Si", "Ge", "Ge", "Ge", "Ge", "Ge", "Si", "Si", "Si", "Si", "Si", "Ge", "Ge", "Ge", "Ge", "Ge", "Si", "Si", "Si", "Si", "Si", "Ge", "Ge", "Ge", "Ge", "Ge", "Si", "Si", "Si", "Si", "Si", "Ge", "Ge", "Ge", "Ge", "Ge", "Si", "Si", "Si", "Si", "Si", "Ge", "Ge", "Ge", "Ge", "Ge", "Ge", "Si", "Ge", "Ge", "Ge", "Ge", "Si", "Si", "Si", "Si", "Si", "Ge", "Si", "Ge", "Si", "Si", "Ge", "Si", "Ge", "Ge", "Ge", "Si", "Ge", "Ge", "Si", "Si", "Ge", "Ge", "Si", "Si", "Ga", "Ga", "Ga", "Ga", "Ga", "Ga", "Ga", "Ga", "Ga", "Ga", "Au", "Au", "Au", "Au", "Au", "Au", "Ga", "Ga", "Ga", "Ga", "Ga", "Ga", "Ga", "Ga", "Ga", "Ga", "Ga", "Ga", "Au", "Au", "Au", "Au", "Au", "Au", "Ga", "Ga", "Ga", "Ga", "Ga", "Ga", "Ga", "Ga", "Ga", "Ga", "Ga", "Ga", "Au", "Au", "Au", "Au", "Au", "Au"], "cartesian_positions_angstrom": [[-9.103, -0.287, -16.91], [-7.092, -4.059, -17.073], [-3.896, -5.319, -16.867], [-4.842, 1.17, -16.449], [-2.62, -2.986, -16.655], [-2.133, 0.224, -16.428], [-7.777, -7.014, -16.859], [-6.981, 5.114, -16.9], [-5.115, -7.832, -16.91], [-9.807, -3.434, -17.083], [-5.737, -1.405, -16.384], [-10.526, -1.681, -14.867], [-7.893, 2.046, -16.143], [-5.839, 3.357, -15.395], [-6.018, -5.802, -15.433], [-8.035, -2.23, -15.474], [-4.209, -2.752, -14.579], [-3.958, -9.512, -15.386], [-3.847, -0.199, -14.328], [-1.839, -3.914, -14.11], [-8.16, -6.114, -13.969], [-6.623, -3.81, -13.867], [-5.823, 1.351, -13.722], [-9.434, -3.872, -13.721], [-10.965, -5.937, -13.946], [-7.774, -0.195, -13.843], [-4.064, -5.394, -13.755], [-1.941, 1.345, -13.724], [-1.933, -2.838, -11.925], [-3.908, -1.385, -11.948], [-5.857, -8.349, -11.739], [-5.944, -2.744, -11.767], [-3.963, -6.865, -11.728], [-7.796, 4.103, -11.821], [-9.808, -2.671, -11.686], [-7.847, -7.04, -11.732], [-5.87, 2.66, -11.688], [-7.858, -1.305, -11.647], [-1.96, -4.124, -9.86], [-3.911, -0.041, -9.886], [-9.818, -4.17, -9.809], [-1.942, 1.34, -9.799], [-5.9, -4.151, -9.813], [-7.832, 5.503, -9.844], [-3.931, -5.504, -9.771], [-7.848, -5.554, -9.841], [-5.863, 1.339, -9.732], [-7.85, 0.034, -9.718], [-1.96, -2.771, -7.871], [-5.882, -8.326, -7.852], [-9.81, -2.791, -7.835], [-5.894, -2.764, -7.851], [-5.858, 2.766, -7.818], [-3.918, -1.395, -7.886], [-3.921, -6.936, -7.838], [-7.834, -6.923, -7.854], [-7.829, 4.141, -7.86], [-7.862, -1.392, -7.806], [-3.92, -0.008, -5.902], [-7.836, -5.543, -5.885], [-0.002, -0.01, -5.893], [-3.921, -5.544, -5.88], [-7.845, 0.005, -5.865], [-5.879, -4.153, -5.886], [-5.876, 1.381, -5.869], [-1.963, -4.153, -5.894], [-1.961, 1.384, -5.885], [-9.806, -4.168, -5.875], [-5.881, -8.317, -3.921], [-5.881, -2.772, -3.921], [-9.802, -2.772, -3.921], [-1.96, -2.772, -3.921], [-5.881, 2.772, -3.921], [-3.921, -1.386, -3.921], [-7.841, -6.931, -3.921], [-7.841, 4.158, -3.921], [-3.921, -6.931, -3.921], [-7.841, -1.386, -3.921], [-3.921, -5.545, -1.96], [-3.921, 0.0, -1.96], [-7.841, 0.0, -1.96], [-11.762, -5.545, -1.96], [-7.841, -5.545, -1.96], [-1.96, 1.386, -1.96], [-5.881, -4.158, -1.96], [-9.802, -4.158, -1.96], [-1.96, -4.158, -1.96], [-5.881, 1.386, -1.96], [-1.96, -2.772, 0.0], [-5.881, -8.317, 0.0], [-5.881, 2.772, 0.0], [-9.802, -2.772, 0.0], [-5.881, -2.772, 0.0], [-3.921, -6.931, 0.0], [-3.921, -1.386, 0.0], [-7.841, -1.386, 0.0], [-7.841, 4.158, 0.0], [-7.841, -6.931, 0.0], [-11.762, -5.545, 1.96], [-3.921, -5.545, 1.96], [-7.841, -5.545, 1.96], [-7.841, 0.0, 1.96], [-3.921, 0.0, 1.96], [-1.96, -4.158, 1.96], [-1.96, 1.386, 1.96], [-5.881, 1.386, 1.96], [-9.802, -4.158, 1.96], [-5.881, -4.158, 1.96], [-9.802, -2.772, 3.921], [-1.96, -2.772, 3.921], [-5.881, -2.772, 3.921], [-5.881, 2.772, 3.921], [-5.881, -8.317, 3.921], [-7.841, 4.158, 3.921], [-3.921, -6.931, 3.921], [-7.841, -6.931, 3.921], [-7.841, -1.386, 3.921], [-3.921, -1.386, 3.921], [-7.838, 0.003, 5.889], [0.003, 0.007, 5.865], [-3.924, -0.01, 5.887], [-7.848, -5.542, 5.89], [-3.921, -5.543, 5.883], [-9.8, -4.147, 5.887], [-1.962, -4.157, 5.889], [-5.886, -4.158, 5.891], [-5.875, 1.386, 5.891], [-1.965, 1.381, 5.864], [-7.835, 4.138, 7.797], [-5.89, -8.294, 7.795], [-3.941, -1.398, 7.854], [-3.914, -6.924, 7.851], [-7.831, -1.366, 7.865], [-7.848, -6.919, 7.864], [-9.783, -2.758, 7.854], [-1.967, -2.776, 7.862], [-5.895, -2.784, 7.867], [-5.875, 2.768, 7.862], [-7.832, 5.59, 9.682], [-1.97, 1.344, 9.678], [-3.954, 0.012, 9.801], [-9.772, -4.163, 9.804], [-3.935, -5.526, 9.817], [-7.821, 0.012, 9.844], [-1.946, -4.164, 9.84], [-7.831, -5.577, 9.872], [-5.901, -4.163, 9.847], [-5.892, 1.429, 9.87], [-7.85, 4.309, 11.658], [-5.88, -8.436, 11.641], [-3.946, -6.982, 11.71], [-3.946, -1.415, 11.719], [-9.784, -2.725, 11.717], [-1.938, -2.691, 11.744], [-7.822, -1.349, 11.823], [-7.8, -6.999, 11.834], [-5.906, -2.8, 11.836], [-5.939, 2.861, 11.832], [-11.541, -5.353, 13.715], [-2.121, 1.226, 13.628], [-7.93, -0.164, 14.008], [-1.644, -3.527, 14.013], [-5.854, -3.96, 13.997], [-4.166, -6.04, 13.994], [-3.898, -0.605, 14.068], [-6.735, 2.153, 14.009], [-9.807, -3.487, 14.019], [-6.882, -6.384, 14.056], [-9.951, -1.093, 15.381], [-3.788, -3.118, 15.396], [-5.753, 0.308, 15.511], [-8.01, -4.523, 15.468], [-5.975, -8.274, 15.626], [-7.845, 3.97, 15.549], [-3.91, 1.529, 16.955], [-4.947, -10.472, 16.848], [-9.906, -5.79, 16.847], [-5.86, -3.897, 16.892], [-2.012, -2.128, 17.05], [-7.915, -0.332, 16.93], [-3.898, -7.646, 16.989], [-8.991, -2.867, 17.138], [-2.942, -4.888, 17.155], [-7.126, -6.45, 17.045], [-4.794, -1.366, 17.175], [-6.722, 2.222, 17.068], [-6.898, -2.142, 18.568], [-5.034, -5.853, 18.494], [-10.905, -4.031, 18.529], [-8.892, -7.658, 18.509], [-2.89, -0.237, 18.616], [-8.744, 1.605, 18.588], [-4.977, -1.037, 20.057], [-2.98, -4.923, 19.938], [-8.832, -3.22, 20.004], [-6.919, -6.813, 20.085], [-4.922, -10.407, 20.188], [-6.866, 2.616, 20.193], [-4.101, -7.716, 20.11], [-9.893, -5.837, 20.15], [-3.898, 1.631, 20.157], [-1.826, -2.081, 20.199], [-7.719, -0.229, 20.123], [-6.069, -4.066, 20.118], [-7.933, -5.066, 21.729], [-5.957, -8.576, 21.835], [-7.794, 4.489, 21.899], [-5.806, 0.855, 21.8], [-4.005, -3.048, 21.378], [-9.806, -1.312, 21.383]]}}, {"contact_face": "(111)", "contact_strains_percent": [5.0, 2.8], "area_angstrom2": 87.0, "formula": "Au22Ga40Ge56Si56", "electron_barrier_eV": 0.81, "hole_barrier_eV": 0.22, "interface_energy_J_per_m2": 0.77, "k_mesh": [4, 2, 1], "largest_force_eV_per_angstrom": 0.073, "relaxation_settled": true, "thickest_mixed_layer_angstrom": 0.0, "contact_atoms": 62, "contact_atoms_over_3.6_angstrom_from_the_semiconductors": 45, "structure_from_the_learned_potential": {"lattice_angstrom": [[-7.841, 0.0, 0.0], [-3.921, -11.089, 0.0], [2.286, 1.134, 41.791]], "species": ["Ga", "Ga", "Ga", "Ga", "Ga", "Au", "Ga", "Ga", "Au", "Ga", "Ga", "Au", "Ga", "Si", "Si", "Ge", "Si", "Ge", "Ge", "Si", "Ge", "Ge", "Ge", "Si", "Si", "Ge", "Ge", "Si", "Si", "Si", "Si", "Si", "Si", "Ge", "Ge", "Ge", "Ge", "Si", "Si", "Si", "Si", "Ge", "Ge", "Ge", "Ge", "Si", "Si", "Si", "Si", "Ge", "Ge", "Ge", "Ge", "Si", "Si", "Si", "Si", "Ge", "Ge", "Ge", "Ge", "Si", "Si", "Si", "Si", "Ge", "Ge", "Ge", "Ge", "Si", "Si", "Si", "Si", "Ge", "Ge", "Ge", "Ge", "Si", "Si", "Si", "Si", "Ge", "Ge", "Ge", "Ge", "Si", "Si", "Si", "Si", "Ge", "Ge", "Ge", "Ge", "Ge", "Ge", "Ge", "Si", "Ge", "Si", "Si", "Si", "Ge", "Ge", "Si", "Si", "Si", "Ge", "Ge", "Si", "Si", "Si", "Ge", "Si", "Ge", "Ge", "Si", "Ge", "Ge", "Ge", "Ge", "Si", "Si", "Ge", "Si", "Si", "Ga", "Ga", "Ga", "Ga", "Au", "Au", "Au", "Au", "Ga", "Ga", "Ga", "Ga", "Ga", "Ga", "Au", "Au", "Au", "Au", "Au", "Ga", "Ga", "Ga", "Ga", "Ga", "Ga", "Ga", "Ga", "Ga", "Ga", "Au", "Au", "Au", "Au", "Au", "Ga", "Ga", "Ga", "Ga", "Ga", "Ga", "Ga", "Ga", "Ga", "Ga", "Au", "Au", "Au", "Au", "Au"], "cartesian_positions_angstrom": [[-3.124, -4.524, -15.952], [-2.964, -0.126, -15.891], [-6.892, -6.92, -15.61], [-3.142, -8.934, -15.739], [-7.084, -2.235, -15.702], [-5.592, -3.457, -13.99], [-4.549, -0.806, -13.933], [-9.494, -9.625, -13.828], [-6.438, -9.944, -13.691], [-4.253, -5.668, -13.894], [-4.016, -10.972, -13.879], [-1.87, -4.155, -13.756], [-7.391, -5.313, -13.71], [-5.93, -8.419, -11.885], [-9.729, -8.245, -11.873], [-3.956, -7.013, -11.858], [-1.902, -2.833, -11.782], [-7.771, -6.847, -11.764], [-7.85, -1.339, -11.786], [-5.888, -2.744, -11.704], [-3.865, -1.478, -11.667], [-9.775, -9.65, -9.877], [-5.877, -9.667, -9.822], [-3.927, -5.583, -9.886], [-3.905, 0.033, -9.812], [-1.952, -4.185, -9.804], [-5.893, -4.195, -9.801], [-7.832, 0.052, -9.829], [-7.842, -5.566, -9.759], [-9.8, -8.321, -7.865], [-5.872, -2.771, -7.86], [-5.87, -8.313, -7.844], [-1.964, -2.767, -7.86], [-3.92, -1.366, -7.853], [-7.832, -1.375, -7.876], [-3.913, -6.921, -7.874], [-7.836, -6.944, -7.812], [-7.841, -5.536, -5.873], [-3.915, -5.544, -5.896], [-3.92, 0.003, -5.881], [0.003, -0.009, -5.891], [-9.803, -9.702, -5.893], [-5.873, -9.704, -5.885], [-5.875, -4.152, -5.889], [-1.958, -4.146, -5.888], [-5.881, -2.772, -3.921], [-1.96, -2.772, -3.921], [-5.881, -8.317, -3.921], [-9.802, -8.317, -3.921], [-7.841, -6.931, -3.921], [-3.921, -6.931, -3.921], [-3.921, -1.386, -3.921], [-7.841, -1.386, -3.921], [-3.921, 0.0, -1.96], [0.0, 0.0, -1.96], [-3.921, -5.545, -1.96], [-7.841, -5.545, -1.96], [-5.881, -4.158, -1.96], [-1.96, -4.158, -1.96], [-5.881, -9.703, -1.96], [-9.802, -9.703, -1.96], [-5.881, -8.317, 0.0], [-9.802, -8.317, 0.0], [-1.96, -2.772, 0.0], [-5.881, -2.772, 0.0], [-3.921, -1.386, 0.0], [-7.841, -1.386, 0.0], [-3.921, -6.931, 0.0], [-7.841, -6.931, 0.0], [-3.921, -5.545, 1.96], [-7.841, -5.545, 1.96], [0.0, 0.0, 1.96], [-3.921, 0.0, 1.96], [-5.881, -9.703, 1.96], [-9.802, -9.703, 1.96], [-1.96, -4.158, 1.96], [-5.881, -4.158, 1.96], [-1.96, -2.772, 3.921], [-5.881, -2.772, 3.921], [-9.802, -8.317, 3.921], [-5.881, -8.317, 3.921], [-3.921, -6.931, 3.921], [-7.841, -6.931, 3.921], [-7.841, -1.386, 3.921], [-3.921, -1.386, 3.921], [-0.004, -0.006, 5.894], [-3.923, -0.004, 5.891], [-7.848, -5.549, 5.889], [-3.922, -5.549, 5.89], [-1.963, -4.157, 5.889], [-5.883, -4.165, 5.876], [-9.804, -9.707, 5.884], [-5.882, -9.705, 5.88], [-3.925, -1.39, 7.859], [-7.849, -6.932, 7.857], [-3.921, -6.931, 7.86], [-5.886, -2.777, 7.83], [-7.847, -1.392, 7.866], [-5.887, -8.316, 7.837], [-9.808, -8.326, 7.85], [-1.967, -2.78, 7.861], [-5.88, -4.163, 9.784], [-5.891, -9.713, 9.785], [-3.933, -0.013, 9.834], [-3.919, -5.551, 9.835], [-7.846, -5.55, 9.829], [-9.817, -9.715, 9.813], [-1.962, -4.153, 9.837], [-7.857, -0.016, 9.847], [-5.896, -2.736, 11.712], [-5.886, -8.327, 11.735], [-3.935, -6.939, 11.805], [-9.815, -8.334, 11.776], [-7.86, -6.959, 11.783], [-3.912, -1.374, 11.827], [-1.971, -2.787, 11.827], [-7.86, -1.382, 11.842], [-6.0, -4.166, 13.6], [-5.813, -9.75, 13.653], [-9.742, -9.698, 13.74], [-4.0, -5.528, 13.767], [-7.931, -5.611, 13.778], [-2.023, -4.163, 13.798], [-3.865, 0.003, 13.822], [-7.758, -0.023, 13.849], [-6.085, -2.538, 15.529], [-5.739, -8.274, 15.574], [-3.876, -1.446, 15.786], [-9.935, -8.393, 15.829], [-3.863, -6.565, 15.948], [-1.868, -3.09, 16.022], [-7.944, -6.775, 15.899], [-7.876, -0.78, 16.136], [-5.991, -5.14, 16.215], [-2.066, -5.451, 17.517], [-10.064, -10.19, 17.627], [-2.152, -1.204, 17.833], [-6.0, -7.932, 18.031], [-6.104, -3.365, 18.062], [-4.662, -5.717, 18.669], [-8.729, -3.416, 18.729], [-4.702, -1.125, 18.514], [-4.72, -10.194, 18.571], [-8.633, -7.813, 18.478], [-7.286, -1.228, 19.386], [-7.364, -10.057, 19.291], [-3.335, -7.948, 19.279], [-7.352, -5.632, 19.349], [-3.479, -3.435, 19.378], [-4.722, -5.628, 21.248], [-8.682, -3.432, 21.31], [-4.735, -1.204, 21.179], [-4.727, -10.074, 21.191], [-8.666, -7.847, 21.112], [-3.418, -7.858, 21.923], [-7.331, -5.669, 21.956], [-3.44, -3.394, 21.998], [-7.34, -1.213, 21.978], [-7.33, -10.058, 21.89], [-6.032, -3.434, 22.78], [-2.12, -1.18, 22.756], [-9.924, -10.064, 22.641], [-6.012, -7.867, 22.731], [-9.938, -5.658, 22.72], [-3.428, -7.831, 24.53], [-7.295, -5.639, 24.578], [-3.473, -3.444, 24.598], [-7.353, -1.212, 24.557], [-7.321, -10.006, 24.505], [-9.902, -10.063, 25.261], [-6.027, -7.84, 25.421], [-9.934, -5.647, 25.361], [-6.018, -3.419, 25.445], [-2.149, -1.144, 25.386]]}, "structure_relaxed_in_r2scan": {"lattice_angstrom": [[-7.841, 0.0, 0.0], [-3.921, -11.089, 0.0], [2.336, 1.112, 41.781]], "species": ["Ga", "Ga", "Ga", "Ga", "Ga", "Au", "Ga", "Ga", "Au", "Ga", "Ga", "Au", "Ga", "Si", "Si", "Ge", "Si", "Ge", "Ge", "Si", "Ge", "Ge", "Ge", "Si", "Si", "Ge", "Ge", "Si", "Si", "Si", "Si", "Si", "Si", "Ge", "Ge", "Ge", "Ge", "Si", "Si", "Si", "Si", "Ge", "Ge", "Ge", "Ge", "Si", "Si", "Si", "Si", "Ge", "Ge", "Ge", "Ge", "Si", "Si", "Si", "Si", "Ge", "Ge", "Ge", "Ge", "Si", "Si", "Si", "Si", "Ge", "Ge", "Ge", "Ge", "Si", "Si", "Si", "Si", "Ge", "Ge", "Ge", "Ge", "Si", "Si", "Si", "Si", "Ge", "Ge", "Ge", "Ge", "Si", "Si", "Si", "Si", "Ge", "Ge", "Ge", "Ge", "Ge", "Ge", "Ge", "Si", "Ge", "Si", "Si", "Si", "Ge", "Ge", "Si", "Si", "Si", "Ge", "Ge", "Si", "Si", "Si", "Ge", "Si", "Ge", "Ge", "Si", "Ge", "Ge", "Ge", "Ge", "Si", "Si", "Ge", "Si", "Si", "Ga", "Ga", "Ga", "Ga", "Au", "Au", "Au", "Au", "Ga", "Ga", "Ga", "Ga", "Ga", "Ga", "Au", "Au", "Au", "Au", "Au", "Ga", "Ga", "Ga", "Ga", "Ga", "Ga", "Ga", "Ga", "Ga", "Ga", "Au", "Au", "Au", "Au", "Au", "Ga", "Ga", "Ga", "Ga", "Ga", "Ga", "Ga", "Ga", "Ga", "Ga", "Au", "Au", "Au", "Au", "Au"], "cartesian_positions_angstrom": [[-3.214, -4.481, -15.95], [-2.983, -0.061, -15.9], [-6.938, -6.878, -15.589], [-3.216, -8.936, -15.704], [-7.174, -2.217, -15.601], [-5.603, -3.457, -13.98], [-4.503, -0.762, -13.939], [-9.538, -9.62, -13.819], [-6.41, -9.97, -13.622], [-4.119, -5.571, -13.775], [-4.04, -11.001, -13.878], [-1.923, -4.14, -13.75], [-7.471, -5.229, -13.673], [-5.912, -8.416, -11.855], [-9.719, -8.244, -11.852], [-3.946, -7.026, -11.822], [-1.89, -2.841, -11.764], [-7.759, -6.858, -11.782], [-7.847, -1.339, -11.781], [-5.901, -2.751, -11.687], [-3.867, -1.497, -11.667], [-9.768, -9.658, -9.867], [-5.877, -9.682, -9.817], [-3.922, -5.59, -9.864], [-3.906, 0.021, -9.805], [-1.946, -4.203, -9.798], [-5.888, -4.209, -9.792], [-7.822, 0.048, -9.824], [-7.833, -5.579, -9.764], [-9.795, -8.327, -7.858], [-5.869, -2.772, -7.858], [-5.869, -8.323, -7.839], [-1.956, -2.773, -7.86], [-3.916, -1.38, -7.855], [-7.828, -1.38, -7.877], [-3.911, -6.933, -7.863], [-7.834, -6.955, -7.815], [-7.838, -5.542, -5.878], [-3.914, -5.547, -5.894], [-3.917, -0.002, -5.884], [0.004, -0.012, -5.891], [-9.802, -9.708, -5.89], [-5.872, -9.71, -5.882], [-5.875, -4.157, -5.888], [-1.956, -4.152, -5.888], [-5.881, -2.772, -3.921], [-1.96, -2.772, -3.921], [-5.881, -8.317, -3.921], [-9.802, -8.317, -3.921], [-7.841, -6.931, -3.921], [-3.921, -6.931, -3.921], [-3.921, -1.386, -3.921], [-7.841, -1.386, -3.921], [-3.921, 0.0, -1.96], [0.0, 0.0, -1.96], [-3.921, -5.545, -1.96], [-7.841, -5.545, -1.96], [-5.881, -4.158, -1.96], [-1.96, -4.158, -1.96], [-5.881, -9.703, -1.96], [-9.802, -9.703, -1.96], [-5.881, -8.317, 0.0], [-9.802, -8.317, 0.0], [-1.96, -2.772, 0.0], [-5.881, -2.772, 0.0], [-3.921, -1.386, 0.0], [-7.841, -1.386, 0.0], [-3.921, -6.931, 0.0], [-7.841, -6.931, 0.0], [-3.921, -5.545, 1.96], [-7.841, -5.545, 1.96], [0.0, 0.0, 1.96], [-3.921, 0.0, 1.96], [-5.881, -9.703, 1.96], [-9.802, -9.703, 1.96], [-1.96, -4.158, 1.96], [-5.881, -4.158, 1.96], [-1.96, -2.772, 3.921], [-5.881, -2.772, 3.921], [-9.802, -8.317, 3.921], [-5.881, -8.317, 3.921], [-3.921, -6.931, 3.921], [-7.841, -6.931, 3.921], [-7.841, -1.386, 3.921], [-3.921, -1.386, 3.921], [-0.0, -0.005, 5.895], [-3.919, -0.004, 5.889], [-7.845, -5.549, 5.888], [-3.919, -5.547, 5.887], [-1.96, -4.156, 5.887], [-5.883, -4.162, 5.876], [-9.801, -9.705, 5.885], [-5.88, -9.703, 5.882], [-3.92, -1.392, 7.855], [-7.844, -6.934, 7.856], [-3.916, -6.93, 7.855], [-5.881, -2.778, 7.834], [-7.842, -1.391, 7.868], [-5.879, -8.315, 7.839], [-9.803, -8.326, 7.852], [-1.958, -2.781, 7.859], [-5.873, -4.168, 9.786], [-5.881, -9.711, 9.788], [-3.92, -0.004, 9.819], [-3.909, -5.549, 9.827], [-7.834, -5.557, 9.831], [-9.807, -9.715, 9.816], [-1.95, -4.162, 9.83], [-7.848, -0.01, 9.846], [-5.877, -2.733, 11.699], [-5.861, -8.336, 11.745], [-3.915, -6.943, 11.79], [-9.796, -8.34, 11.782], [-7.836, -6.968, 11.788], [-3.899, -1.378, 11.793], [-1.963, -2.79, 11.806], [-7.848, -1.391, 11.838], [-5.945, -4.147, 13.608], [-5.812, -9.761, 13.67], [-9.711, -9.714, 13.742], [-3.973, -5.538, 13.744], [-7.891, -5.581, 13.752], [-2.001, -4.17, 13.777], [-3.849, -0.024, 13.788], [-7.742, -0.013, 13.828], [-6.076, -2.562, 15.593], [-5.766, -8.248, 15.56], [-3.823, -1.506, 15.724], [-9.885, -8.409, 15.835], [-3.839, -6.585, 15.926], [-1.814, -3.071, 15.979], [-7.92, -6.752, 15.861], [-7.874, -0.809, 16.095], [-5.942, -5.139, 16.21], [-2.055, -5.48, 17.487], [-10.117, -10.248, 17.565], [-2.182, -1.212, 17.82], [-6.004, -7.909, 18.032], [-6.152, -3.368, 18.09], [-4.657, -5.695, 18.663], [-8.754, -3.445, 18.716], [-4.726, -1.131, 18.511], [-4.73, -10.207, 18.552], [-8.646, -7.826, 18.426], [-7.299, -1.244, 19.385], [-7.338, -10.055, 19.232], [-3.347, -7.958, 19.275], [-7.352, -5.656, 19.365], [-3.502, -3.419, 19.393], [-4.722, -5.578, 21.237], [-8.699, -3.414, 21.284], [-4.74, -1.178, 21.149], [-4.74, -10.034, 21.166], [-8.685, -7.832, 21.029], [-3.431, -7.828, 21.934], [-7.332, -5.671, 21.998], [-3.464, -3.36, 22.029], [-7.379, -1.196, 21.992], [-7.35, -10.042, 21.832], [-6.063, -3.416, 22.852], [-2.154, -1.169, 22.805], [-9.931, -10.058, 22.651], [-6.034, -7.899, 22.769], [-9.955, -5.659, 22.753], [-3.443, -7.834, 24.557], [-7.33, -5.619, 24.63], [-3.472, -3.375, 24.631], [-7.411, -1.222, 24.587], [-7.34, -9.995, 24.479], [-9.909, -10.086, 25.249], [-6.058, -7.828, 25.42], [-9.968, -5.649, 25.398], [-6.023, -3.409, 25.468], [-2.178, -1.079, 25.426]]}}], "notes_on_the_results": {"notes": ["the search could add or remove atoms at the chemical potentials given, as if from a reservoir, and the interface energy includes what that gained; had the two crystals been their only source, with pure elements left over, the same cells would give 0.84 J/m², or less if those elements reacted in turn"]}, "run_times": ["structure search with the learned potential PET-MAD, 3 runs (167 to 210 atoms): 512 to 799 s each on 16 vCPUs (AMD EPYC, Intel Xeon).", "r²SCAN relaxation in our DFT code, 2 runs (167 to 174 atoms): 171 to 189 s each on 16 vCPUs (AMD EPYC, Intel Xeon).", "r²SCAN single point in our DFT code (167 atoms): 1,040 s on 16 vCPUs (Intel Xeon).", "r²SCAN relaxation in our DFT code (210 atoms): 338 s on 60 vCPUs (Intel Xeon).", "r²SCAN single point in our DFT code (210 atoms): 145 s on 60 vCPUs (AMD EPYC).", "r²SCAN single point in our DFT code (174 atoms): 219 s on 16 vCPUs (AMD EPYC)."]}